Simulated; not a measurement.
{"formula": "Li7Nb12O24", "space_group": "P-1", "property": "orbital make-up of the electronic states", "method": {"name": "r²SCAN, with Löwdin's projections of the states", "program": "our DFT code", "known_error": "In our tests on 61 crystals, our DFT code and VASP agreed within 0.05 eV on a centre and 1 point on a share nine times in ten, but another choice of orbitals often changes a share by 10 to 60% of itself, and typically moves a centre by 0.1 eV, or by 0.3 for an early metal's d and 0.7 for a metal's p."}, "notes": ["Our DFT code projects the states on free atoms' orbitals, made orthogonal by Löwdin's method, and our own script averages over energy, so counts and shares are approximate.", "A shell's centre is the mean energy of the middle 80% of its filled states, over all its element's atoms, and its marks are the means around their 10% and 90% points. Its count includes its share of the bonds, so a formally empty shell has one too.", "What a shell has below the lowest energy that is counted, as in the 2s bands of N, O and F, is left out, so its count can be short.", "Energies are from the Fermi level, and states are counted down to −12 eV. A shell may have gaps between its marks, so its centre is a mean and needn't be a level. Weight in a distant band can pull a mark far out, and the centre too.", "Densities of states are of both spins, and are converged to about 5%, except beside narrow peaks and in dips. Those at the Fermi level are averaged over about 0.1 eV, so beside a steep edge they take in its tail.", "The rest of the states lies in shells that aren't named, such as most elements' outer s, or in no orbital, as between the atoms. Most metals' empty p shells aren't projected on, so their neighbours' counts and shares take in part of that weight.", "The remaining notes are on the crystal's structure and ground state.", "Without a U, r²SCAN can turn an insulating oxide or halide with moments into a metal.", "r²SCAN can give a metal moments that are too large, or that the real one lacks, and can choose the wrong order."], "caution": "The crystal's structure or ground state is in some doubt; see the notes after the results.", "values": {"filled_shells": {"Nb 4d": {"electrons_per_atom": 3.2, "centre_eV": -3.76, "lower_mark_eV": -6.9, "upper_mark_eV": -0.4}, "O 2p": {"electrons_per_atom": 4.9, "centre_eV": -4.92, "lower_mark_eV": -6.7, "upper_mark_eV": -3.3}}, "states_at_the_fermi_level_per_eV_per_atom": 0.14, "mean_states_per_eV_per_atom_in_ranges_from_the_fermi_level": {"−1.5 to 0 eV": 0.3, "−0.3 to 0 eV": 0.14, "0 to 0.3 eV": 0.19, "0 to 1.5 eV": 0.077}, "shares_at_the_fermi_level_percent": {"Nb 4d": 75, "O 2p": 21, "the rest": 4}, "states_at_the_fermi_level_per_eV_per_atom_of_its_element": {"Nb 4d": 0.39, "O 2p": 0.054}}, "structure": {"cell": {"a": 5.083, "b": 8.796, "c": 10.859, "alpha": 82.25, "beta": 76.83, "gamma": 90}, "sites": [["Li", "1a", 0, 0, 0], ["Li", "2i", 0.0011, 0.3344, 0.999], ["Li", "2i", 0.2593, 0.0833, 0.4998], ["Li", "2i", 0.2597, 0.4169, 0.4996], ["Nb", "2i", 0.0391, 0.13, 0.2532], ["Nb", "2i", 0.0383, 0.4526, 0.2533], ["Nb", "2i", 0.0446, 0.7908, 0.2528], ["Nb", "2i", 0.4546, 0.708, 0.7521], ["Nb", "2i", 0.4696, 0.0425, 0.7534], ["Nb", "2i", 0.4691, 0.3729, 0.7532], ["O", "2i", 0.142, 0.6009, 0.3717], ["O", "2i", 0.1417, 0.942, 0.3715], ["O", "2i", 0.1603, 0.2713, 0.3726], ["O", "2i", 0.2221, 0.1883, 0.8696], ["O", "2i", 0.2253, 0.5192, 0.87], ["O", "2i", 0.2251, 0.8578, 0.8699], ["O", "2i", 0.2479, 0.6437, 0.1354], ["O", "2i", 0.2473, 0.9778, 0.1354], ["O", "2i", 0.2555, 0.3109, 0.135], ["O", "2i", 0.3437, 0.2278, 0.6317], ["O", "2i", 0.3592, 0.5543, 0.6305], ["O", "2i", 0.3588, 0.9026, 0.6306]], "relaxed_in": "r²SCAN", "starting_structure": "a calculated one from the Materials Project"}, "ground_state": {"method": "r²SCAN", "program": "our DFT code", "energy_above_hull_meV_per_atom": 75, "magnetic_order": "ferromagnetic", "kind_of_order_is_decided_in_this_method": false}, "notes_on_the_results": {"notes": ["Within 1.5 eV of the Fermi level the density of states, per eV and atom and averaged over about 0.1 eV, is highest (0.66) at −0.55 eV. It stays above half of that from −0.97 to −0.28 eV. Unaveraged, it is under 0.002, as in a gap or a very light band, from about −2.83 to −1.08 eV.", "The remaining notes are on the crystal's structure and ground state.", "The magnetic order is undecided, since the lowest states are too close to rank with confidence.", "The ground state's Fermi level lies about 1.4 eV below a gap of about 0.8 eV, with 5 holes between them for every 43 atoms."]}, "run_times": {"this_property": ["Our DFT code, r²SCAN single point with density of states, 2 runs (43 atoms, 728-point k-mesh for the density of states, spin-polarised): 9.7 min (112 k-points) and 21 min (330 k-points) on 16 vCPUs (AMD EPYC)."]}}